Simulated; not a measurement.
{"title": "On LaF₃(0001), BCl₃ hands one Cl to one La atom, and leaves with one of the surface's halogen atoms", "sort": "barrier of a ligand exchange", "process": "A model of a step in thermal atomic layer etching. Materials and reagents are varied systematically, so this pair needn't be a known or workable etch.", "equation": "F* + BCl₃ → Cl* + BFCl₂", "notation": "A star marks what is bound to the surface. Each gas is the one written molecule, though some would condense or form dimers, as those of Al and Ga do strongly.", "surface": "LaF₃(0001). The reacting atom is one of the top La atoms, chosen for its low coordination. It starts with 9 F as neighbours, of which no F is terminal. Only paths that hand the ligand to that atom were searched.", "series": [{"series": "On fluorides and fluorinated surfaces, BCl₃ hands one Cl to a metal atom, and leaves with one of the surface's halogen atoms", "what_changes": "the surface", "here": "LaF₃(0001)"}, {"series": "On LaF₃(0001), a reagent hands one Cl to one La atom, and leaves with one of the surface's halogen atoms", "what_changes": "the reagent", "here": "BCl₃"}, {"series": "On LaF₃(0001), MCl₃ hands one Cl to one La atom, and leaves with one of the surface's halogen atoms", "what_changes": "the central atom M", "here": "B"}, {"series": "On LaF₃(0001), a compound of B hands one Cl to one La atom, and leaves with one of the surface's halogen atoms", "what_changes": "the ligands that stay", "here": "BCl₃"}, {"series": "On LaF₃(0001), BCl₃ hands one Cl after another to one La atom", "what_changes": "the number that the atom has already", "here": 0}, {"series": "On LaF₃(0001), BL₃ hands one L to one La atom, and leaves with one of the surface's halogen atoms", "what_changes": "the ligand L", "here": "Cl"}], "method": {"slab": "The slab was cut from the crystal, at r²SCAN+rVV10's lattice, as a stoichiometric and nonpolar one whose ending the learned potential PET-MAD chose. Both its sides were relaxed in r²SCAN+rVV10 before its lowest atoms were held. For this record DFT relaxed all but the 24 held atoms of the slab's 108 (La₂₇F₈₁), in a periodic cell of 12.39 by 12.39 Å at 60° (1.33 nm²) that is 27.5 Å high.", "dft": "Plane-wave PAW DFT, with a cutoff of 570 eV (around which the plane waves fade out), the Γ point alone, Gaussian smearing of 0.02 eV and a dipole correction. Each gas is one molecule in a box, at the same cutoff. Structures were converged on r²SCAN+rVV10's own forces, to 0.03 eV/Å unless a doubt says otherwise, by our optimiser, in which a learned potential only chooses the next point. Each energy is then a single point with a search for lower electronic states, magnetic ones included. The values in HSE06-D3(BJ), rev-vdW-DF2, RPBE and ωB97M-V are such single points on r²SCAN+rVV10's structures, and not those methods' own minima or saddles. RPBE has no dispersion term, so can put a state that dispersion binds, as it does a large adsorbed molecule, far too high.", "search": "Paths were searched with the potential PET-MAD (PET-MAD-S 1.6, learned from r²SCAN without spin), with D3(BJ) added. From 48 choices of reacting atoms it relaxed 199 poses with the bonds half made, tried to climb from 37 of them to saddles, and drove the bonds from 20 other starts, and found 38 paths, repeats included. The choices were of these sorts: B goes to a bridging F of the same La atom; B goes to a bridging F that isn't bonded to that La atom. 3 of the lowest paths were then tried in DFT. The record gives one that runs downhill from the gas if there is one, and otherwise the lowest, preferring those without side reactions. Each saddle has a negative curvature in DFT, and was followed down on both sides. A lower path, or another reaction altogether, may exist. Where a path's products lie above its saddle, it was ranked mostly by their energy in the potential. The chosen path began with the reagent's centre already on the anion, so DFT also sought the way there, by drawing that bond apart. The potential also searched for deeper bound states, from about 30 starts in which the ligand had already passed.", "zero_point_terms": "They are harmonic, from the vibrations of 7 atoms at and around the reacting bonds, with all the others held.", "warnings": "The optimiser's points go through the program's interface for dynamics, which can warn of a trajectory's energy whenever the search jumps to an unrelated structure. A real change of electronic state at a given structure shows against its single point, and is then listed as a doubt."}, "known_errors": ["This sort missed our check against the temperatures at which chlorosilanes begin to exchange Cl for F on fluoride powders, which tests only an order. Over 14 cases, the path's highest point over the free reagent in r²SCAN+rVV10 put 16 of 22 like pairs (73%) in the measured order, where the mark was 75% and chance gives 50%. No other reagent or sort of surface was tested. Si(CH₃)₄, which doesn't react, lay above SiCl₄ on 5 of the 5 fluorides that have both values, where the mark was 5 of 6. No single step's measured barrier was found.", "A search with twice the effort and another seed led DFT to a highest saddle or a product over 0.1 eV lower in 8 of 28 repeated cases (by up to 1.19 eV), and to another sort of outcome in 3. On bare oxides alone, it found a lower one in 4 of 7. A finer k-mesh changed 14 cases' energies by 0.003 eV on average (0.4% of their mean size), and by at most 0.01.", "Molecules and crystals passed our check of the changes between like cases, against measured or tabulated enthalpies, which include the vibrations that these energies lack. r²SCAN+rVV10's mean errors, with their shares of the enthalpies' mean size, were 0.17 eV (5%) for 19 sublimations of halides, 0.10 eV (9%) for 13 gaseous dimers and adducts, 0.31 eV (33%) for 9 gas reactions that each exchange two to four F for Cl (half of it from InF₃ alone) and 0.33 eV (35%) for 4 reactions that form gaseous acetylacetonates. In the first two groups its values mostly lie above the enthalpies. On r²SCAN+rVV10's structures the four shares were 4, 8, 50 and 52% in HSE06-D3(BJ); 11, 10, 39 and 46% in rev-vdW-DF2; 43, 42, 41 and 53% in RPBE; 4, 5, 35 and 24% in ωB97M-V.", "Energies are electronic ones, extrapolated to no smearing, with no zero-point, thermal or entropy terms and no spin–orbit coupling. They hold for this slab and coverage, and the slab's size wasn't varied for this case."], "reacting_bonds": {"site_and_mechanism": "B goes to a bridging F of the same La atom", "bonds_to_form": ["Cl112–La27", "B109–F98"], "bonds_to_break": ["B109–Cl112"], "bonds_free_to_break_or_stay": ["F98–La27"]}, "outcome": "One saddle was found on the path. This path's largest rise is from the path's start to the products apart. Off this path, a larger rise is the leaving molecule's desorption (with any later settling of the surface), after the exchange, from the most strongly bound state that a separate search found.", "values": [{"quantity": "barrier", "definition": "The energy of the saddle less that of the path's start.", "eV": {"r²SCAN+rVV10": 0.39, "HSE06-D3(BJ)": 0.43, "rev-vdW-DF2": 0.4, "RPBE": 0.34, "ωB97M-V": 0.45}, "agreement": "The slab's 4 methods with dispersion span 0.06 eV, or 15% of r²SCAN+rVV10's value.", "zero_point_term_to_add_eV": {"r²SCAN+rVV10": -0.01}}, {"quantity": "saddle's energy from the gas", "definition": "The energy of the saddle less that of the reactants apart. It's negative where the saddle lies below the gas's level.", "eV": {"r²SCAN+rVV10": -0.93, "HSE06-D3(BJ)": -0.99, "rev-vdW-DF2": -0.66, "RPBE": 0.23, "ωB97M-V": -0.96}, "agreement": "The slab's 4 methods with dispersion agree on the sign, and span 0.33 eV, or 35% of r²SCAN+rVV10's value. RPBE, without dispersion, has the opposite sign to r²SCAN+rVV10.", "zero_point_term_to_add_eV": {"r²SCAN+rVV10": 0.03}}, {"quantity": "reverse barrier", "definition": "The energy of the saddle less that of the path's end.", "eV": {"r²SCAN+rVV10": 0.31, "HSE06-D3(BJ)": 0.32, "rev-vdW-DF2": 0.35, "RPBE": 0.48, "ωB97M-V": 0.37}, "agreement": "The slab's 4 methods with dispersion span 0.06 eV, or 19% of r²SCAN+rVV10's value.", "zero_point_term_to_add_eV": {"r²SCAN+rVV10": -0.01}}, {"quantity": "largest rise", "definition": "Each method's own largest rise from one state to a later one, between the reactants and the products, among the path's states that it calculated. In r²SCAN+rVV10 it's from the path's start to the products apart.", "eV": {"r²SCAN+rVV10": 0.56, "HSE06-D3(BJ)": 0.58, "rev-vdW-DF2": 0.41, "RPBE": 0.34, "ωB97M-V": 0.57}, "agreement": "The slab's 4 methods with dispersion span 0.17 eV, or 30% of r²SCAN+rVV10's value.", "zero_point_term_to_add_eV": {"r²SCAN+rVV10": -0.02}}, {"quantity": "adsorption energy", "definition": "The energy of the path's start less that of the reactants apart. It's negative where the gas binds. That state is a chemically bound adduct, with B109–F98 formed. Only places near the reacting sites were searched.", "eV": {"r²SCAN+rVV10": -1.32, "HSE06-D3(BJ)": -1.42, "rev-vdW-DF2": -1.07, "RPBE": -0.11, "ωB97M-V": -1.4}, "agreement": "The slab's 4 methods with dispersion agree on the sign, and span 0.35 eV, or 27% of r²SCAN+rVV10's value. RPBE, without dispersion, has the same sign as r²SCAN+rVV10.", "zero_point_term_to_add_eV": {"r²SCAN+rVV10": 0.04}}, {"quantity": "reaction energy", "definition": "The energy of the products apart less that of the reactants apart. It's negative where the step releases energy. The surface after was relaxed from this path's end, and may not be in its lowest form.", "eV": {"r²SCAN+rVV10": -0.76, "HSE06-D3(BJ)": -0.84, "rev-vdW-DF2": -0.66, "RPBE": -0.48, "ωB97M-V": -0.83}, "agreement": "The slab's 4 methods with dispersion agree on the sign, and span 0.18 eV, or 24% of r²SCAN+rVV10's value. RPBE, without dispersion, has the same sign as r²SCAN+rVV10.", "zero_point_term_to_add_eV": {"r²SCAN+rVV10": 0.03}}, {"quantity": "reaction energy before anything leaves", "definition": "The energy of the path's end less that of the reactants apart.", "eV": {"r²SCAN+rVV10": -1.24, "HSE06-D3(BJ)": -1.31, "rev-vdW-DF2": -1.01, "RPBE": -0.25, "ωB97M-V": -1.32}, "agreement": "The slab's 4 methods with dispersion agree on the sign, and span 0.31 eV, or 25% of r²SCAN+rVV10's value. RPBE, without dispersion, has the same sign as r²SCAN+rVV10.", "zero_point_term_to_add_eV": {"r²SCAN+rVV10": 0.04}}, {"quantity": "desorption energy of what leaves", "definition": "The energy of the products apart less that of the path's end. It includes the surface's relaxation afterwards, and no barrier to it was searched for.", "eV": {"r²SCAN+rVV10": 0.48, "HSE06-D3(BJ)": 0.47, "rev-vdW-DF2": 0.35, "RPBE": -0.22, "ωB97M-V": 0.49}, "agreement": "The slab's 4 methods with dispersion agree on the sign, and span 0.14 eV, or 29% of r²SCAN+rVV10's value. RPBE, without dispersion, has the opposite sign to r²SCAN+rVV10.", "zero_point_term_to_add_eV": {"r²SCAN+rVV10": -0.02}}, {"quantity": "energy of the deepest bound state that a separate search found", "definition": "From the reactants apart. The potential proposed it, and DFT relaxed it. The way into it wasn't calculated. In it the exchange is done, and the molecule that is to leave is still adsorbed. It has the bonds La7–Cl112 3.09, La14–Cl110 3.10, La15–F98 2.59, La19–Cl112 3.07, La27–Cl112 2.90, F98–B109 1.39, F99–B109 1.47, B109–Cl110 1.87 and B109–Cl111 1.79 Å.", "eV": {"r²SCAN+rVV10": -2.12, "HSE06-D3(BJ)": -2.23, "rev-vdW-DF2": -1.75, "RPBE": -0.69, "ωB97M-V": -2.21}, "agreement": "The slab's 4 methods with dispersion agree on the sign, and span 0.48 eV, or 23% of r²SCAN+rVV10's value. RPBE, without dispersion, has the same sign as r²SCAN+rVV10."}, {"quantity": "rise from that state", "definition": "The energy of the leaving gas and the surface after the step, less that state's. It is the leaving molecule's desorption (with any later settling of the surface), after the exchange, from the most strongly bound state that a separate search found. It matters only if the molecule reaches that state. The other values count from the path's own states.", "eV": {"r²SCAN+rVV10": 1.36, "HSE06-D3(BJ)": 1.39, "rev-vdW-DF2": 1.1, "RPBE": 0.21, "ωB97M-V": 1.38}, "agreement": "The slab's 4 methods with dispersion span 0.29 eV, or 21% of r²SCAN+rVV10's value."}], "rate_constants": {"about": "log₁₀ of rates in s⁻¹ over one saddle at one site, by harmonic transition-state theory. Each takes its method's energies, and r²SCAN+rVV10's quantum vibrations of the atoms that the zero-point terms cover, with those under 50 cm⁻¹ raised to that. The spread is that of the methods with dispersion. It isn't the whole error, since tunnelling, other paths, anharmonic motion and the other atoms' entropy are left out. None is given where a barrier is too low for the theory, or from a molecule that the method binds by under 3kT. They haven't been checked against measurements, and aren't rates of growth or etching.", "tables": [{"of": "From the path's start over the saddle. The molecule can desorb instead, so this doesn't rank gases by how readily they react. The products lie above this saddle, so the whole step can be far slower.", "rates": [{"celsius": 150, "log10_per_second": {"r²SCAN+rVV10": 8.0, "HSE06-D3(BJ)": 7.6, "rev-vdW-DF2": 7.8, "RPBE": null, "ωB97M-V": 7.3}, "spread_in_decades": 0.7}, {"celsius": 250, "log10_per_second": {"r²SCAN+rVV10": 8.9, "HSE06-D3(BJ)": 8.6, "rev-vdW-DF2": 8.8, "RPBE": null, "ωB97M-V": 8.3}, "spread_in_decades": 0.6}, {"celsius": 350, "log10_per_second": {"r²SCAN+rVV10": 9.5, "HSE06-D3(BJ)": 9.2, "rev-vdW-DF2": 9.4, "RPBE": null, "ωB97M-V": 9.0}, "spread_in_decades": 0.5}]}, {"of": "Backwards from the path's end over the saddle. The molecule can desorb instead, so this doesn't rank gases by how readily they react.", "rates": [{"celsius": 150, "log10_per_second": {"r²SCAN+rVV10": 8.1, "HSE06-D3(BJ)": 8.1, "rev-vdW-DF2": 7.7, "RPBE": null, "ωB97M-V": 7.5}, "spread_in_decades": 0.6}, {"celsius": 250, "log10_per_second": {"r²SCAN+rVV10": 8.8, "HSE06-D3(BJ)": 8.8, "rev-vdW-DF2": 8.5, "RPBE": null, "ωB97M-V": 8.3}, "spread_in_decades": 0.5}, {"celsius": 350, "log10_per_second": {"r²SCAN+rVV10": 9.3, "HSE06-D3(BJ)": 9.2, "rev-vdW-DF2": 9.0, "RPBE": null, "ωB97M-V": 8.8}, "spread_in_decades": 0.5}]}]}, "notes": ["The bond B109–F98 is already made at the path's start, so the reagent is chemically bound there. Any barrier on the way into that adduct is unknown."], "states": {"about": "All of these are r²SCAN+rVV10's, unless a key names another method. An atom's number is its place in the cell, and a bonded neighbour is any atom within about 1.3 times the sum of the covalent radii, which at a saddle can be a mere contact. Energies count from the surface before the step, with any arriving gas far away. An imaginary wavenumber is from DFT's curvature along a direction that the optimiser's model gave, so its size is a lower limit. Stiff vibrations are the harmonic ones above 1300 cm⁻¹, of the atoms around the reacting bonds alone. A slab's gap and edges are those of the whole thin slab at its k-points, surface states and underside included, so they aren't the material's own. Where a molecule has no bound empty level, its LUMO is a state of its box. The dipole is the whole cell's, and is positive where its positive end is on top.", "in_order": [{"state": "the surface before the step", "is": "a minimum", "lengths_Å": {"F98–La27": 2.37}, "bonded_neighbours_Å": {"La27": "9 F at 2.37 to 2.97", "F98": "La27 2.37, La7 2.42"}, "bader_charges_e": {"La27": 2.39, "F98": -0.79}, "gap_eV": {"r²SCAN+rVV10": 6.93, "HSE06-D3(BJ)": 9.03}, "band_edges_from_the_vacuum_eV": {"r²SCAN+rVV10": {"highest_filled": -8.97, "lowest_empty": -2.04}, "HSE06-D3(BJ)": {"highest_filled": -10.03, "lowest_empty": -1.0}}, "dipole_e_Å": 0.01}, {"state": "the arriving gas", "is": "a molecule of BCl₃", "lengths_Å": {"B109–Cl112": 1.74}, "bonded_neighbours_Å": {"B109": "Cl110 1.74, Cl111 1.74, Cl112 1.74", "Cl112": "B109 1.74"}, "bader_charges_e": {"B109": 2.12, "Cl112": -0.71}, "homo_lumo_gap_eV": {"r²SCAN+rVV10": 5.6, "HSE06-D3(BJ)": 6.52}}, {"state": "the path's start", "is": "a minimum", "energy_eV": -1.32, "lengths_Å": {"Cl112–La27": 3.14, "B109–F98": 1.46, "B109–Cl112": 1.86, "F98–La27": 2.66}, "bonded_neighbours_Å": {"La27": "8 F at 2.39 to 2.66, Cl112 3.14", "F98": "B109 1.46, La7 2.65, La27 2.66", "B109": "F98 1.46, Cl111 1.81, Cl110 1.85, Cl112 1.86", "Cl112": "B109 1.86, La27 3.14"}, "bader_charges_e": {"La27": 2.38, "F98": -0.87, "B109": 2.18, "Cl112": -0.7, "sum over the atoms from the gas": 0.05}, "gap_eV": {"r²SCAN+rVV10": 5.22, "HSE06-D3(BJ)": 7.08}, "dipole_e_Å": -0.35, "other_bonds_since_the_reactants": "La15–F99 and La19–Cl110 formed"}, {"state": "the saddle", "is": "a saddle", "energy_eV": -0.93, "lengths_Å": {"Cl112–La27": 2.93, "B109–F98": 1.38, "B109–Cl112": 2.06, "F98–La27": 5.25}, "angles_deg": {"B109–Cl112–La27": 163, "F98–La27–Cl112": 19, "Cl112–B109–F98": 100, "La27–F98–B109": 69}, "imaginary_wavenumber_per_cm": 33, "bonded_neighbours_Å": {"La27": "8 F at 2.38 to 2.77, Cl112 2.93", "F98": "B109 1.38, La7 2.69", "B109": "F98 1.38, Cl111 1.78, Cl110 1.83, Cl112 2.06", "Cl112": "B109 2.06, La27 2.93, La7 3.18"}, "bader_charges_e": {"La27": 2.37, "F98": -0.86, "B109": 2.19, "Cl112": -0.69}, "gap_eV": {"r²SCAN+rVV10": 5.1, "HSE06-D3(BJ)": 6.91}, "dipole_e_Å": -0.54, "other_bonds_since_the_reactants": "La7–Cl112 and La19–Cl110 formed"}, {"state": "the path's end", "is": "a minimum", "energy_eV": -1.24, "lengths_Å": {"Cl112–La27": 2.94, "B109–F98": 1.33, "B109–Cl112": 3.19, "F98–La27": 5.61}, "bonded_neighbours_Å": {"La27": "8 F at 2.42 to 2.80, Cl112 2.94", "F98": "B109 1.33, La7 2.77", "B109": "F98 1.33, Cl111 1.73, Cl110 1.74", "Cl112": "La27 2.94, La19 3.10, La7 3.13"}, "bader_charges_e": {"La27": 2.37, "F98": -0.85, "B109": 2.27, "Cl112": -0.75}, "gap_eV": {"r²SCAN+rVV10": 6.03, "HSE06-D3(BJ)": 7.09}, "dipole_e_Å": -0.02, "other_bonds_since_the_reactants": "La7–Cl112 and La19–Cl112 formed"}, {"state": "the surface after the step", "is": "a minimum", "lengths_Å": {"Cl112–La27": 2.92}, "bonded_neighbours_Å": {"La27": "8 F at 2.42 to 2.81, Cl112 2.92", "Cl112": "La27 2.92, La7 3.07, La19 3.10"}, "bader_charges_e": {"La27": 2.37, "Cl112": -0.75}, "gap_eV": {"r²SCAN+rVV10": 5.94, "HSE06-D3(BJ)": 7.71}, "band_edges_from_the_vacuum_eV": {"r²SCAN+rVV10": {"highest_filled": -8.21, "lowest_empty": -2.27}, "HSE06-D3(BJ)": {"highest_filled": -8.86, "lowest_empty": -1.16}}, "dipole_e_Å": -0.13, "other_bonds_since_the_reactants": "La7–Cl112 and La19–Cl112 formed"}, {"state": "the leaving gas", "is": "a molecule of BCl₂F", "lengths_Å": {"B109–F98": 1.31}, "stiff_vibrations_per_cm": [1322], "bonded_neighbours_Å": {"F98": "B109 1.31", "B109": "F98 1.31, Cl110 1.74, Cl111 1.74"}, "bader_charges_e": {"F98": -0.84, "B109": 2.27}, "homo_lumo_gap_eV": {"r²SCAN+rVV10": 6.59, "HSE06-D3(BJ)": 7.53}}]}, "structures": {"about": "Positions in Å of the reacting groups and the atoms that hold them, with the vacuum along +z. The minima and saddles are r²SCAN+rVV10's. The slab is periodic in its plane, so two bonded atoms may be printed a cell apart.", "the path's start": "La7 6.06 -1.21 14.45; La19 8.35 2.32 14.52; La27 3.96 2.43 14.49; F98 5.80 1.05 15.82; B109 5.89 1.30 17.25; Cl110 7.46 2.26 17.50; Cl111 5.89 -0.30 18.09; Cl112 4.40 2.36 17.60", "the saddle": "La7 6.10 -1.25 14.50; La19 8.37 2.39 14.54; La27 4.01 2.36 14.40; F98 7.00 -1.07 17.03; B109 6.84 0.09 17.76; Cl110 8.28 1.21 17.66; Cl111 6.17 -0.15 19.39; Cl112 5.40 1.02 16.61", "the path's end": "La7 6.14 -1.18 14.47; La19 8.31 2.32 14.50; La27 3.98 2.44 14.48; F98 6.87 -1.59 17.11; B109 7.37 -0.90 18.13; Cl110 9.02 -0.33 18.04; Cl111 6.39 -0.68 19.53; Cl112 6.00 1.34 16.31", "the deeper bound state": "La7 6.14 -1.15 14.48; La14 2.20 -1.25 14.53; La15 -0.14 2.48 14.52; La19 8.32 2.29 14.50; La27 4.07 2.53 14.45; F75 4.30 2.11 12.09; F83 3.72 4.48 13.12; F84 1.96 1.56 13.38; F85 4.14 0.12 13.98; F86 2.00 3.62 15.12; F87 6.21 3.59 14.05; F97 4.33 4.97 15.50; F98 0.62 1.69 16.86; F99 2.57 0.98 15.93; B109 1.80 1.00 17.18; Cl110 1.41 -0.80 17.49; Cl111 2.75 1.81 18.47; Cl112 6.00 1.36 16.28"}, "doubts": ["Some of these results are doubtful; see the notes after them."], "notes_on_the_results": {"doubts": ["The scan of the way into the adduct rose to about the highest given state's energy or above, and the way in from beyond its end wasn't calculated. So a higher saddle further out isn't ruled out."]}, "run_times": ["search for a molecule's low forms with the learned potential OrbMol-v2, 2 runs (4 atoms): 10 to 11 s each on 8 vCPUs (AMD EPYC).", "search for the step's paths with the learned potential PET-MAD and D3(BJ) (112 atoms): 3,267 s on 16 vCPUs (Intel Xeon).", "r²SCAN+rVV10 relaxation, with the learned potential PET-MAD choosing the steps, 11 runs (108 to 112 atoms): 36 to 171 s each on 16 vCPUs (AMD EPYC, Intel Xeon).", "r²SCAN+rVV10 single point, with a search for lower electronic states, 14 runs (108 to 112 atoms): 63 to 245 s each on 16 vCPUs (AMD EPYC, Intel Xeon).", "r²SCAN+rVV10 relaxation of a molecule in the DFT code, with the learned potential PET-MAD choosing the steps, 3 runs (4 atoms): 17 to 33 s each on 8 vCPUs (AMD EPYC).", "r²SCAN+rVV10 single point of a molecule in the DFT code, with a search for lower electronic states, 5 runs (4 atoms): 17 to 38 s each on 8 vCPUs (AMD EPYC).", "r²SCAN+rVV10 search for saddles and their ends in the DFT code, with the learned potential PET-MAD choosing the steps, 2 runs (112 atoms): 604 to 1,072 s each on 16 vCPUs (AMD EPYC).", "rev-vdW-DF2 single point of a molecule in the DFT code, with a search for lower electronic states, 4 runs (4 atoms): 12 to 36 s each on 8 vCPUs (AMD EPYC).", "RPBE single point of a molecule in the DFT code, with a search for lower electronic states, 4 runs (4 atoms): 7 to 18 s each on 8 vCPUs (AMD EPYC).", "HSE06-D3(BJ) single point of a molecule in the DFT code, with a search for lower electronic states, 4 runs (4 atoms): 13 to 36 s each on 8 vCPUs (AMD EPYC, Intel Xeon).", "ωB97M-V single point of a molecule in the DFT code, with a search for lower electronic states, 4 runs (4 atoms): 33 to 93 s each on 8 vCPUs (AMD EPYC).", "rev-vdW-DF2 single point, with a search for lower electronic states, 4 runs (108 to 112 atoms): 46 to 99 s each on 16 vCPUs (AMD EPYC, Intel Xeon).", "RPBE single point, with a search for lower electronic states, 4 runs (108 to 112 atoms): 43 to 88 s each on 16 vCPUs (AMD EPYC).", "HSE06-D3(BJ) single point, with a search for lower electronic states, 2 runs (108 atoms): 15 to 19 s each on one H200.", "ωB97M-V single point, with a search for lower electronic states, 3 runs (108 atoms): 28 to 39 s each on one H200.", "rev-vdW-DF2 single points on 4 structures in the DFT code, with a search for lower electronic states (112 atoms): 307 s on 16 vCPUs (AMD EPYC).", "RPBE single points on 4 structures in the DFT code, with a search for lower electronic states (112 atoms): 291 s on 16 vCPUs (AMD EPYC).", "HSE06-D3(BJ) single points on 4 structures in the DFT code, with a search for lower electronic states (112 atoms): 69 s on one H200.", "ωB97M-V single points on 4 structures in the DFT code, with a search for lower electronic states (112 atoms): 128 s on one H200.", "r²SCAN+rVV10 force constants by finite differences in the DFT code, 5 runs (108 to 112 atoms): 158 to 846 s each on 16 vCPUs (AMD EPYC, Intel Xeon).", "r²SCAN+rVV10 force constants by finite differences in the DFT code, 2 runs (4 atoms): 57 to 123 s each on 8 vCPUs (AMD EPYC, Intel Xeon).", "search for bound states with the learned potential PET-MAD and D3(BJ) (112 atoms): 292 s on 16 vCPUs (Intel Xeon).", "HSE06-D3(BJ) single point, with a search for lower electronic states, 2 runs (108 to 112 atoms): 15 to 17 s each on one H100.", "ωB97M-V single point, with a search for lower electronic states (112 atoms): 37 s on one H100.", "search for low forms with the learned potential PET-MAD and D3(BJ) (108 atoms): 1,321 s on 16 vCPUs (AMD EPYC).", "r²SCAN+rVV10 relaxation of a molecule in the DFT code, with the learned potential OrbMol-v2 choosing the steps, 2 runs (4 atoms): 14 to 22 s each on 16 vCPUs (AMD EPYC)."]}